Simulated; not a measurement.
{"material": "amorphous Ge₁₅Sb₁₀Te₇₅", "family": "selector and phase-change alloys", "design": {"base": "Te", "second": "Sb", "second_percent": 10, "third": "Ge", "third_percent": 15, "fourth": null, "fourth_percent": 0}, "nominal_atomic_percent": {"Ge": 15.0, "Sb": 10.0, "Te": 75.0}, "method": "One cell of this glass, which learned potentials quenched from the melt and DFT then relaxed. One cell's values scatter about the glass's. The melts were cooled under a load, which was chosen to bring six trial glasses near their measured densities. So fast a quench leaves more disorder than a real glass has, and the composition may really crystallise or unmix. VASP then calculated the cells in r²SCAN+rVV10 at one k-point, without spin. A cell counts as relaxed if no force is over 0.15 eV/Å. A learned potential proposes how the ions follow a strain or a field, and directions in which it slides are pinned. That can leave one cell's modulus a fifth too high. The moduli are Voigt's averages, an upper bound. Neighbours are counted within 0.4 Å of the sum of their covalent radii but not across four-membered rings, and their means are over the atoms. The mean bond length averages each kind of bond's median. The formation energy is from the elements' crystals and molecules, whose runs had their own cutoff and k-meshes, with no correction. The electrons' responses are plain r²SCAN's. The spectrum is of independent electrons on a finer mesh, with the empty bands raised by HSE06's shift. Tauc's line is fitted where α is 100,000 to 400,000 per cm. The index is at 1550 nm, from that spectrum alone. The index leaves out the defects' absorption, below the Tauc gap or under 0.25 eV in r²SCAN. A nearly gapless cell's index can be a fifth from the others'.", "check_against_measurements": {"summary": "Against measurements on chalcogenide films and glasses, this method's mean error, and its root-mean-square error in a change, were: density 3% low and 4% (32 cases, and 1 with no value); Young's modulus 14% low and 20% (32 cases); index 7% high and 11% (18 cases); dielectric constant κ 4% high and 24% (8 cases, and 2 with no value); Tauc gap 22% low and 29% (27 cases). Over amorphous materials of all sorts, they were 1% high and 2% for 50 bond lengths, and 1% high and 13% for 53 coordination numbers. Between like materials the Tauc gap did no better than predicting no change. There were too few cases to judge dielectric constant κ. No formation energy or thermal conductivity was compared.", "properties": {"density": {"bar": "met", "least_change_taken_as_resolved": "10%"}, "Young's modulus": {"bar": "missed, with an error in a change of 20%, against a bar of 13% and 44% for predicting no change", "least_change_taken_as_resolved": "22%"}, "refractive index": {"bar": "missed, with an error in a change of 11%, against a bar of 3.5% and 22% for predicting no change", "least_change_taken_as_resolved": "13%"}, "mean bond length": {"bar": "missed, with an error in a change of 2.7% among films, against a bar of 2% and 22% for predicting no change", "least_change_taken_as_resolved": "4%"}, "mean coordination number": {"bar": "missed, with an error in a change of 13% (15% among films), against a bar of 10% and 69% for predicting no change", "least_change_taken_as_resolved": "17%"}}, "failed": {"Tauc gap, between like materials": "an error in a change of 29%, against a bar of 9% and 24% for predicting no change"}}, "atoms_in_the_cell": {"Ge": 15, "Sb": 10, "Te": 75}, "density_g_per_cm3": 5.678, "youngs_modulus_gpa": 20.053, "mean_coordination": 2.5, "mean_bond_length_angstrom": 2.769, "formation_energy_ev_per_atom": 0.061, "bulk_modulus_gpa": 16.584, "shear_modulus_gpa": 7.722, "failures": [], "structure_from_the_learned_potential": {"cubic_cell_side_angstrom": 15.003, "positions_angstrom": {"Ge": [[5.359, 14.164, 9.374], [12.164, 9.047, 3.034], [9.732, 14.364, 2.905], [5.186, 14.743, 13.755], [10.02, 11.648, 5.226], [7.378, 4.591, 5.72], [1.627, 1.509, 5.265], [0.485, 8.199, 0.155], [6.132, 2.243, 10.747], [10.074, 1.085, 4.596], [2.796, 1.204, 1.36], [5.708, 5.795, 13.234], [10.81, 4.474, 5.646], [11.204, 1.149, 13.23], [2.152, 9.985, 1.903]], "Sb": [[13.425, 11.919, 12.281], [6.242, 11.729, 2.155], [7.586, 1.188, 7.211], [0.309, 0.622, 13.334], [13.898, 7.678, 11.864], [3.227, 7.682, 11.163], [11.799, 12.431, 8.598], [6.878, 5.043, 9.367], [9.563, 8.044, 6.856], [7.087, 9.395, 14.103]], "Te": [[4.277, 2.867, 14.976], [10.269, 10.122, 12.445], [9.129, 11.671, 9.376], [12.513, 6.323, 6.491], [2.738, 13.944, 14.994], [7.781, 13.144, 4.226], [11.71, 2.579, 0.506], [6.468, 12.282, 12.877], [9.312, 5.622, 3.882], [6.308, 9.395, 4.202], [11.312, 13.714, 11.174], [4.085, 10.59, 5.404], [0.355, 6.625, 2.616], [13.252, 2.417, 11.908], [4.663, 11.698, 9.334], [8.961, 11.032, 1.183], [5.496, 3.274, 7.597], [12.525, 1.24, 9.471], [3.879, 6.286, 6.334], [9.627, 9.274, 3.765], [14.029, 3.172, 8.006], [13.207, 14.318, 14.597], [4.26, 5.051, 10.689], [3.222, 6.916, 14.194], [0.764, 6.435, 10.207], [5.016, 4.781, 3.948], [12.054, 5.909, 9.255], [5.407, 14.282, 6.779], [0.902, 3.914, 4.316], [6.762, 7.059, 7.292], [13.217, 10.374, 9.906], [3.223, 12.151, 3.211], [7.067, 2.48, 13.296], [12.182, 2.594, 4.513], [13.033, 9.698, 0.575], [8.815, 0.494, 0.734], [0.933, 9.451, 8.464], [3.982, 11.357, 11.986], [9.642, 12.528, 13.915], [6.189, 14.665, 1.316], [9.952, 7.677, 9.717], [14.954, 11.475, 1.789], [1.067, 11.828, 6.936], [0.596, 13.513, 11.256], [4.385, 9.769, 0.045], [0.685, 9.707, 12.75], [12.02, 9.983, 6.694], [3.733, 0.895, 3.79], [10.08, 5.497, 12.728], [1.961, 8.426, 4.064], [6.424, 7.922, 11.719], [12.538, 6.451, 3.179], [3.888, 0.697, 10.921], [13.803, 10.458, 4.545], [1.295, 2.761, 9.453], [3.621, 8.531, 8.23], [4.787, 6.979, 2.242], [9.417, 2.887, 11.759], [7.175, 6.898, 0.752], [14.754, 13.896, 8.468], [7.631, 2.062, 4.392], [10.138, 14.573, 6.723], [8.065, 10.542, 7.076], [1.867, 4.377, 14.003], [9.928, 4.66, 0.384], [11.735, 12.76, 2.999], [0.393, 2.237, 1.38], [10.581, 8.138, 14.363], [13.898, 14.969, 2.508], [14.262, 5.943, 14.13], [2.724, 1.161, 7.642], [1.105, 5.541, 6.529], [7.686, 0.08, 10.155], [9.437, 3.73, 7.711], [14.827, 14.632, 5.257]]}}, "structure_relaxed_by_dft": {"cubic_cell_side_angstrom": 15.144, "positions_angstrom": {"Ge": [[5.486, 14.13, 9.443], [12.263, 8.769, 3.147], [10.074, 14.565, 3.041], [5.108, 15.012, 14.204], [10.347, 11.441, 4.366], [7.381, 4.947, 6.055], [1.6, 1.396, 5.523], [0.358, 8.237, 0.208], [6.397, 1.948, 10.96], [10.328, 1.176, 4.757], [2.646, 1.485, 1.363], [5.852, 5.875, 13.556], [11.034, 4.749, 5.73], [11.43, 1.396, 13.513], [2.278, 10.647, 2.319]], "Sb": [[13.965, 11.896, 12.492], [6.179, 11.814, 2.477], [7.796, 1.226, 7.267], [0.366, 0.669, 13.321], [14.109, 7.752, 11.81], [3.637, 7.562, 11.036], [11.341, 12.598, 9.31], [6.671, 4.495, 9.823], [9.315, 8.127, 7.15], [6.963, 9.864, 13.989]], "Te": [[4.271, 2.867, 14.941], [9.825, 10.172, 12.836], [8.788, 11.47, 9.828], [12.774, 6.547, 6.538], [2.696, 14.247, 0.27], [8.314, 13.147, 4.417], [11.759, 2.909, 0.643], [6.424, 12.593, 13.05], [9.757, 5.635, 3.617], [6.459, 9.614, 4.457], [11.342, 13.938, 11.833], [4.053, 10.75, 5.753], [0.469, 6.736, 2.583], [13.448, 2.459, 11.993], [4.662, 11.672, 9.531], [8.537, 10.982, 1.063], [5.629, 3.363, 7.436], [12.43, 1.188, 9.651], [4.418, 5.952, 5.144], [9.666, 8.948, 3.708], [13.952, 2.838, 7.9], [13.409, 14.586, 14.805], [4.101, 4.751, 10.949], [3.281, 7.009, 14.215], [0.824, 6.374, 10.269], [4.259, 4.479, 2.785], [12.22, 6.138, 9.244], [5.6, 14.426, 6.856], [0.641, 3.799, 4.987], [6.75, 7.048, 7.811], [13.339, 10.69, 10.023], [3.262, 12.621, 3.805], [7.374, 2.512, 13.376], [12.365, 2.781, 4.606], [13.104, 9.638, 0.666], [8.938, 0.327, 0.812], [1.009, 8.997, 8.475], [3.973, 11.543, 12.206], [9.699, 12.805, 14.167], [6.285, 14.918, 1.529], [10.404, 8.23, 9.756], [0.105, 11.58, 1.247], [1.063, 11.271, 6.702], [0.569, 13.816, 11.386], [4.278, 10.324, 0.553], [0.788, 9.749, 12.697], [11.663, 10.686, 6.539], [3.656, 1.242, 3.822], [10.237, 5.661, 12.751], [1.901, 8.654, 4.047], [6.572, 7.727, 11.701], [12.625, 6.163, 3.061], [4.073, 0.611, 11.009], [13.833, 10.136, 4.871], [1.162, 2.955, 9.277], [3.719, 8.19, 8.056], [4.731, 7.186, 2.066], [9.669, 2.907, 11.81], [7.14, 7.178, 0.676], [14.855, 13.508, 7.791], [7.857, 2.011, 4.483], [10.559, 14.984, 6.978], [8.033, 10.7, 7.232], [1.834, 4.608, 14.129], [9.826, 4.802, 0.213], [12.027, 12.843, 2.872], [0.294, 2.746, 1.202], [10.58, 8.101, 14.619], [14.215, 0.433, 2.163], [14.338, 6.042, 14.182], [2.738, 1.094, 7.867], [2.078, 5.458, 6.629], [7.864, 14.966, 10.259], [9.475, 4.088, 7.681], [14.865, 14.648, 5.307]]}}, "run_times": ["melt and quench on a learned NEP in LAMMPS, and an anneal on PET-MAD-S 1.6, 6 runs (100 atoms): 997 to 1,146 s each on 4 vCPUs (AMD EPYC).", "r²SCAN+rVV10 relaxation in VASP, 6 runs (100 atoms): 805 to 3,038 s each on 16 vCPUs (AMD EPYC).", "a step, with no result, 4 runs: 75 to 145 s each on 16 vCPUs (AMD EPYC, Intel Xeon).", "r²SCAN+rVV10 elastic constants in VASP, 6 runs (100 atoms): 1,073 to 1,775 s each on 16 vCPUs (AMD EPYC, Intel Xeon).", "HSE06 levels in VASP, 4 runs (100 atoms): 260 to 414 s each on 16 vCPUs (AMD EPYC).", "r²SCAN optical spectrum in VASP, 4 runs (100 atoms): 587 to 1,019 s each on 16 vCPUs (AMD EPYC, Intel Xeon)."]}